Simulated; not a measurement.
{"formula": "KNa3Au2P2", "space_group": "Pm", "property": "refractive index and optical absorption", "method": {"name": "r²SCAN by independent particles, moved to HSE06's gap, without excitons, local fields, phonons or spin–orbit coupling", "program": "dft", "known_error": "In our tests on 54 crystals with direct gaps over 1.2 eV, it missed the refractive index measured below the gap by 3% on average, while Abbe numbers were about a quarter too high, and absorption near the edge was often only half the measured."}, "notes": ["If p, d or f levels of Au form a band edge, spin–orbit coupling mixes them, which can brighten a weak or forbidden transition, though not one that parity forbids, and can shrink the spread between polarisations.", "Coordinates of k are in the reciprocal axes of the conventional cell."], "caution": "Some of these results are doubtful; see the notes after them.", "values": {"refractive_index_at_long_wavelengths": 3.01, "electronic_permittivity": 9.05, "refractive_index_at_589_nm": 2.92, "refractive_index_at_589_nm_by_polarisation": {"along b": 3.06, "at 34° from c": 2.73, "at 48° from a": 3.73}, "birefringence_at_long_wavelengths": 1.051, "birefringence_at_589_nm": 1.001, "abbe_number": null, "onset_of_direct_absorption_at_1_per_μm_eV": 1.29, "onset_above_band_gap_eV": 0.35, "onset_of_direct_absorption_at_10_per_μm_eV": 1.63, "direct_absorption_at_589_nm_per_μm": 31, "efficiency_of_an_ideal_solar_cell_0.5_μm_thick_by_direct_absorption_percent": 22.0}, "structure": {"cell": {"a": 5.594, "b": 5.87, "c": 5.827, "beta": 104}, "sites": [["K", "1a", 0, 0, 0], ["Na", "1a", 0.3512, 0, 0.6497], ["Na", "1b", 0.0744, 0.5, 0.3527], ["Na", "1b", 0.7074, 0.5, 0.6952], ["Au", "2c", 0.5377, 0.2535, 0.1767], ["P", "1a", 0.7858, 0, 0.4577], ["P", "1b", 0.269, 0.5, 0.8961]], "relaxed_in": "r²SCAN", "starting_structure": "a calculated one from the Open Quantum Materials Database"}, "ground_state": {"method": "r²SCAN", "program": "dft", "energy_above_hull_meV_per_atom": 28, "magnetic_order": "none"}, "notes_on_the_results": {"notes": ["Every transition is moved up by 0.27 eV, which makes the least direct gap 1.16 eV, as in HSE06. The band gap in HSE06 is 0.95 eV, and without phonons nothing is absorbed between the two.", "The transition across r²SCAN's least direct gap, at the zone-boundary point k = (0.5, 0, −0.5), is weak: its Kane energy 2|p|²/m is 0.50 eV, as a mean over polarisations. The first transition at that point whose mean Kane energy is 1 eV or more lies 0.44 eV higher.", "Some polarisation reaches 1 per μm at 1.18 eV, and at 1.56 eV all of them do, a spread of 0.38 eV. The first polarisation lies at 24° from c and the last at 30° from a, 82° apart.", "Up to 8 eV, the mean ε₂, smoothed by 0.1 eV, has peaks of 10 at 1.9 eV and 11 at 3.7 eV.", "Light of 589 nm lies above the direct gap, so the index there is the real part of a complex one, which we haven't tested and which can change fast with the wavelength. The mean index doesn't rise from 656 nm to 486, where it is 3.81 and 3.11, so it has no Abbe number.", "Sunlight (AM1.5G) offers 51.2 mA/cm² above the band gap of 0.95 eV, of which a film 500 nm thick on a mirror, with no reflection at its front, absorbs 36.7 by direct transitions. With only the radiative loss of a perfect absorber with that gap, a film's efficiency would be 22.0%.", "Spin–orbit coupling, which is left out, narrows the least direct gap by 0.07 eV, and may move the onsets by as much.", "The onsets share the error of HSE06's gap. In our tests on 27 semiconductors to which it gave under 1 eV, HSE06 missed the measured gap by 0.2 eV on average.", "The remaining notes are on the crystal's structure and ground state.", "At its size, the gap in r²SCAN is typically 20 to 40% too narrow, by our tests, and can be under half the real one."]}, "run_times": {"this_property": ["HSE06 single point with band energies (8 atoms, 90 k-points, bands at 7 k-points): 38 s on 16 vCPUs (Intel Xeon).", "r²SCAN single point with independent-particle optics (8 atoms, 168 k-points, 84-point k-mesh for the optics, 77 bands, k·p interpolation between the k-points): 90 s on 4 vCPUs (Intel Xeon).", "r²SCAN single point with independent-particle optics (8 atoms, 168 k-points, 1 k-point for the optics, 13 empty bands): 43 s on 4 vCPUs (Intel Xeon).", "Together these used 19 vCPU-minutes."]}}